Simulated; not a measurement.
{"subject": "Diffusion of one Nb adatom on one layer of pseudomorphic Nb on Mo(110)", "series": ["Adatoms on one layer of pseudomorphic Nb on Mo(110), in which the adatom changes", "Nb adatoms on Mo(110), with a pseudomorphic cap beneath them, in which the cap changes"], "substrate": "The cell has Mo₄₈Nb₁₆ and one adatom, in 10.89 × 10.89 Å at 109°, and is 22.2 Å high. It was cut from the bcc crystal (a = 3.143 Å in r²SCAN+rVV10), with close-packed rows along x, and its lowest 32 atoms are held. The added element's arrangement is a chosen model, begun on the sites that continue the metal's own stacking, and wasn't compared with others, such as mixed, clustered or misfitted ones. The clean slab was relaxed in each semilocal method, also from one random shake, which found nothing lower by over 0.02 eV. No other reconstruction was tried, whatever the real face does.", "method": {"r²SCAN+rVV10": "Plane-wave PAW in the DFT code, with a cutoff of 450 eV (the middle of a smooth one), 3 × 3 k-points centred on Γ, Gaussian smearing of 0.15 eV extrapolated to zero, and a dipole correction. Spin is collinear, with a free moment. Each site and saddle is converged to 0.03 eV/Å on DFT's own forces, and each saddle's DFT curvature along its path is negative or nearly zero, unless a doubt says otherwise. Forces had an SCF tolerance of 1e-6 eV an atom, which is looser than the default. Each energy had the default, and the program's search for lower electronic states.", "PBEsol": "Converged in the same way at its own lattice constant (-0.4%), with a cutoff of 420 eV. Its points began at r²SCAN+rVV10's, and it had no search of its own for other sites or paths.", "RPBE": "Converged in the same way at its own lattice constant (+1.0%), with a cutoff of 420 eV. Its points began at r²SCAN+rVV10's, and it had no search of its own for other sites or paths.", "search": "The learned potential PET-MAD-S v1.6.0 and then PET-OMat-S v1.0.0, corrected to this case's 12 r²SCAN+rVV10 points, proposed the structures. From 6 unlike places it found 1 site and traced 2 paths between sites, and 2 exchanges with one surface atom, of which DFT followed the lowest if it came within about 0.6 eV of the hops. Every energy here is DFT's, but which sites a saddle joins, and the stability of each point in other directions, rest on that corrected potential. An exchange that DFT didn't follow can still end far below the adatom's lowest site.", "left_out": "The energies have no zero-point or thermal part, and no spin–orbit coupling. The cell is neutral, and the surface has no defects but those named."}, "known_errors": ["No measurement on a strained, capped, alloyed or partly covered metal was compared. Against 87 measured barriers on flat faces, mostly of metals, r²SCAN+rVV10's median error is 26% (0.08 eV), more often too high than too low, which misses our mark of 20%. Between cases that share an adatom or a substrate and differ by over 0.1 eV, it has the right order in 169 of 186 pairs, with a mean error of 47% of the mean difference. The measurements have errors too, and those of different laboratories sometimes differ severalfold. On the 67 that all three have, the median errors are 25% in r²SCAN+rVV10, 26% in PBEsol and 19% in RPBE.", "Against 26 measured adsorption energies of metal atoms, nearly all on metals, r²SCAN+rVV10's median error is 26% (0.53 eV; always guessing the measured median gives 15%), and it binds too strongly in 21. That misses our mark of 10%.", "A harder search from other starts, begun on another potential, was made for 24 random cases of this sort. It changed none of 31 barriers by over 0.03 eV, and 2 more had a value in only one of the searches. Rearranged structures are only met by chance, and it met one over 0.1 eV below the usual search's lowest in 1 of those cases. In one its lowest site was 1.6 eV (20%) higher.", "In 15 random cases on flat metals, two more layers with a finer k-mesh and more vacuum changed barriers by a mean of 0.01 eV (2% of their mean size) and at most 0.03 eV, and adsorption energies by a mean of 0.04 eV (1% or less of their mean size) and at most 0.14 eV. In 1 case the larger cell gave no barrier. In one more the two cells' lowest sites were unlike structures, 2.8 eV apart.", "In 11 random cases on flat metals, a wider cell changed barriers by a mean of 0.01 eV (3% of their mean size) and at most 0.07 eV, and adsorption energies by a mean of 0.04 eV (1% of their mean size) and at most 0.11 eV. In one more the two cells' lowest sites were unlike structures, 1.1 eV apart."], "meanings": "An adsorption energy is from the clean slab and the free atom, and is negative where the atom binds. A barrier for hopping is the highest saddle on the lowest route that was found from the adatom's lowest site to a copy of it, less that site's energy. A structure counts as rearranged, and not as a site, if an atom of the slab has left its place, or if the adatom lies over 2 Å below where it would touch the slab from above (by covalent radii).", "energies_eV": {"barrier for hopping, in the easiest direction": {"r²SCAN+rVV10": 0.257, "PBEsol": 0.243, "RPBE": 0.26}, "adsorption energy": {"r²SCAN+rVV10": -5.061, "PBEsol": -5.684, "RPBE": -4.733}}, "agreement_between_methods": ["The barrier for hopping spans 0.017 eV among these 3 methods, or 7% of their mean size.", "The adsorption energy spans 0.951 eV among these 3 methods, or 18% of their mean size.", "They agree on the sign of each energy that more than one of them gives."], "rates_per_second": {"about": "At 25, 100, 250 and 400 °C, for crossing one copy of that saddle from the site that its barrier counts from, by transition-state theory with no tunnelling or recrossing. Every method takes r²SCAN+rVV10's prefactors, which treat the adatom alone, on a held slab, as a quantum harmonic oscillator. The prefactors haven't been checked against measurements, and an error of 0.1 eV in a barrier changes a rate 49-fold at 25 °C and 5.6-fold at 400 °C.", "hopping, in the easiest direction": {"prefactor": "1.9e12, 1.9e12, 1.9e12, 1.9e12 (from vibrations of 1.5, 2.7 and 5.3 THz at the site, and 2.3 and 5.0 THz across the saddle)", "r²SCAN+rVV10": "8.5e7, 6.3e8, 6.2e9, 2.2e10", "PBEsol": "1.5e8, 9.7e8, 8.5e9, 2.8e10", "RPBE": "7.5e7, 5.7e8, 5.8e9, 2.1e10", "fastest_over_slowest": "1.9, 1.7, 1.5, 1.3"}}, "routes_in_r²SCAN+rVV10": {"barrier for hopping, in the easiest direction": "Routes of this height span the whole plane. On the corrected potential one of them has 1 move, of 2.7 Å, and advances by (0.9, -2.6) Å."}, "sites_and_saddles_in_r²SCAN+rVV10": {"lowest site": {"place": "a long bridge (the lattice's own site)", "nearest_neighbours_A": "2 Nb at 2.61, 2 Nb at 2.99", "height_over_the_clean_slab's_outermost_atom_A": 2.03, "most_displaced_atom_of_the_slab": "Nb, by 0.06 Å", "adatom's_Bader_charge_e": -0.07, "adatom's_Hirshfeld_moment_muB": 1.71, "cell's_moment_muB": 2.13, "change_in_the_work_function_eV": -0.51, "atoms_around_the_adatom_A": "Nb 0.00 0.00 0.00; Nb 0.91 1.29 -2.08; Nb -0.91 -1.29 -2.08; Nb -1.83 1.30 -1.98; Nb 1.83 -1.30 -1.98; Mo 0.00 0.00 -4.32; Nb -0.04 3.86 -2.01; Nb -3.65 -1.25 -2.01; Nb 3.66 1.24 -2.01; Nb 0.04 -3.86 -2.01"}, "saddle of the hop": {"energy_over_the_lowest_site_eV": 0.257, "place": "a short bridge", "nearest_neighbours_A": "2 Nb at 2.56", "height_over_the_clean_slab's_outermost_atom_A": 2.06, "most_displaced_atom_of_the_slab": "Nb, by 0.10 Å", "adatom's_Bader_charge_e": -0.04, "adatom's_Hirshfeld_moment_muB": 1.82, "cell's_moment_muB": 1.75, "change_in_the_work_function_eV": -0.51, "adatom's_rough_share_of_the_motion_along_the_path": 0.97, "atoms_around_the_adatom_A": "Nb 0.00 0.00 0.00; Nb -1.43 0.00 -2.12; Nb 1.43 -0.01 -2.13; Nb 0.41 2.51 -2.00; Nb -0.42 -2.52 -1.99; Nb -2.30 2.58 -2.02; Nb 2.30 -2.58 -2.02"}}, "clean_surface": {"work_function_eV": {"r²SCAN+rVV10": 4.74, "PBEsol": 4.67, "RPBE": 4.41}, "top_layer's_d_band_centre_from_the_Fermi_level_eV": {"r²SCAN+rVV10": {"Nb": 0.77}}}, "free_atom": {"moment_muB": {"r²SCAN+rVV10": 5.0, "PBEsol": 5.0, "RPBE": 5.0}, "has_fractional_occupations_in": ["PBEsol"]}, "run_times": ["r²SCAN+rVV10 relaxation of a bulk metal in the DFT code (1 atoms): 9 s on 8 vCPUs (AMD EPYC).", "r²SCAN+rVV10 relaxation of a clean slab (64 atoms): 423 s on 16 vCPUs (AMD EPYC).", "search for sites and paths on the learned potential PET-MAD-S v1.6.0 (65 atoms): 185 s on 8 vCPUs (AMD EPYC).", "r²SCAN+rVV10 single points that steer the search in the DFT code, 4 runs (65 atoms): 92 to 429 s each on 16 vCPUs (AMD EPYC, AMD EPYC 9755, Intel Xeon).", "search for sites and paths on the learned potential PET-OMat-S v1.0.0, corrected to the DFT points so far, 3 runs (65 atoms): 113 to 324 s each on 8 vCPUs (AMD EPYC, Intel Xeon).", "r²SCAN+rVV10 points that settle a minimum, and its search for lower states, in the DFT code (65 atoms): 778 s on 16 vCPUs (Intel Xeon 6975P-C).", "r²SCAN+rVV10 points that settle a saddle, and its search for lower states, in the DFT code (65 atoms): 2,627 s on 16 vCPUs (Intel Xeon).", "r²SCAN+rVV10 single point of a clean slab, with the search for lower states, in the DFT code (64 atoms): 377 s on 16 vCPUs (AMD EPYC).", "r²SCAN+rVV10 states of a free atom in the DFT code (1 atoms): 89 s on 8 vCPUs (AMD EPYC).", "r²SCAN+rVV10 single points for the adatom's vibrations in the DFT code, 2 runs (65 atoms): 496 to 1,088 s each on 16 vCPUs (AMD EPYC, AMD EPYC 9755).", "PBEsol relaxation of a bulk metal in the DFT code (1 atoms): 7 s on 8 vCPUs (AMD EPYC).", "PBEsol relaxation of a clean slab, 2 runs (64 atoms): 21 to 191 s each on 16 vCPUs (AMD EPYC).", "PBEsol single point of a clean slab, with the search for lower states, in the DFT code (64 atoms): 181 s on 16 vCPUs (AMD EPYC).", "PBEsol states of a free atom in the DFT code (1 atoms): 28 s on 8 vCPUs (AMD EPYC).", "PBEsol points that settle a minimum, and its search for lower states, in the DFT code (65 atoms): 337 s on 16 vCPUs (Intel Xeon).", "PBEsol points that settle a saddle, and its search for lower states, in the DFT code (65 atoms): 360 s on 16 vCPUs (AMD EPYC).", "RPBE relaxation of a bulk metal in the DFT code (1 atoms): 7 s on 8 vCPUs (AMD EPYC).", "RPBE relaxation of a clean slab, 2 runs (64 atoms): 19 to 207 s each on 16 vCPUs (AMD EPYC).", "RPBE single point of a clean slab, with the search for lower states, in the DFT code (64 atoms): 203 s on 16 vCPUs (AMD EPYC).", "RPBE states of a free atom in the DFT code (1 atoms): 17 s on 8 vCPUs (AMD EPYC).", "RPBE points that settle a minimum, and its search for lower states, in the DFT code (65 atoms): 298 s on 16 vCPUs (AMD EPYC).", "RPBE points that settle a saddle, and its search for lower states, in the DFT code (65 atoms): 546 s on 16 vCPUs (Intel Xeon)."]}